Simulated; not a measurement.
{"formula": "WPO5", "space_group": "P2_12_12_1", "property": "vacancy", "of": {"defect": "W vacancy", "charge": 0}, "method": {"name": "r²SCAN+U (U = 3 eV on W) supercell, relaxed in a fixed cell", "program": "dft", "known_error": ""}, "notes": ["Only the neutral defect was calculated, though in a crystal with a gap a charged one may cost less.", "An element's sites are numbered in the order in which the structure lists them.", "The values leave out spin–orbit coupling.", "The remaining notes are on the crystal's structure and ground state.", "A real form can lie above another if it is made at high pressure or temperature. DFT can also misrank two forms, as r²SCAN puts rutile above anatase, and hcp Co above bcc.", "The gap in r²SCAN+U may be too narrow, but a U on Mo or W can also open a gap in a crystal that is really a metal.", "The magnetic orders were compared without spin–orbit coupling, which is strong on W, and can change which is lowest.", "r²SCAN+U can choose the wrong magnetic order, or give one to a crystal that really has none.", "A U can give moments to a compound with one d electron that really has none, as it does the metal SrVO₃, and VO₂, whose ions really pair.", "With a U, an order of the d orbitals can distort a crystal far more than it really does."], "caution": "Some of these results are doubtful; see the notes after them.", "structure": {"cell": {"a": 5.285, "b": 12.313, "c": 13.058}, "sites": [["W", "4a", 0.2437, 0.1003, 0.3998], ["W", "4a", 0.2467, 0.4016, 0.4044], ["P", "4a", 0.2261, 0.3684, 0.7699], ["P", "4a", 0.2326, 0.1313, 0.7698], ["O", "4a", 0.0263, 0.0784, 0.5182], ["O", "4a", 0.027, 0.4207, 0.5109], ["O", "4a", 0.0289, 0.6194, 0.7763], ["O", "4a", 0.042, 0.8795, 0.7697], ["O", "4a", 0.0561, 0.881, 0.1931], ["O", "4a", 0.0774, 0.6192, 0.1875], ["O", "4a", 0.2281, 0.5583, 0.3618], ["O", "4a", 0.2325, 0.942, 0.3624], ["O", "4a", 0.248, 0.7501, 0.3184], ["O", "4a", 0.2493, 0.2505, 0.4188]], "relaxed_in": "r²SCAN+U (U = 3 eV on W)", "starting_structure": "a measured one from the Crystallography Open Database"}, "values": {"formation_energy_with_its_atom_put_in_its_element_eV": null, "element_as": null, "change_of_net_moment_muB": null}, "ground_state": {"method": "r²SCAN+U", "program": "dft", "energy_above_hull_meV_per_atom": 18, "magnetic_order": "ferromagnetic", "kind_of_order_is_decided_in_this_method": false}, "notes_on_the_results": {"notes": ["Those differ slightly, which adds to the error of any difference between the runs, and can by itself fail a check.", "Its energy isn't settled. It changes the moments of atoms over 5.2 Å away by up to 0.5 μB, so the supercell has left the crystal's magnetic state. In a supercell of 112 atoms that repeats every 10.6 Å, the calculation gave 5.15 eV for the vacancy on W1, against W's fitted energy. Relaxed again without the vacancy, the supercell stays 0.16 eV above the undistorted crystal, so the vacancy is set against the undistorted one, with only 0.05 eV taken off for that. The cell's net moment changed by −6.00 μB. A lone vacancy's energy in this crystal may be very different, so nothing here counts as a value. A learned potential (PET-OMat) gave DFT its first guess. Five further starting structures for DFT, on one of the sites, had a new bond or two between the vacancy's anions, or one anion moved into the empty site. Those gave no clearly lower form.", "The remaining notes are on the crystal's structure and ground state.", "The crystal's relaxation began in space group Pnma with 56 atoms in the primitive cell, and didn't keep that symmetry.", "The crystal lies 18 meV per atom above another structure of this formula, one from the Materials Project in space group P2_12_12_1 too but with its atoms arranged differently.", "The magnetic order is undecided, since the lowest states are too close to rank with confidence."]}, "run_times": {"this_property": ["The learned potential PET-OMat, relaxations of a supercell with a vacancy (111 atoms, 2 defect positions): 10 min on 16 vCPUs (AMD EPYC).", "r²SCAN+U relaxation in a fixed cell, 27 runs (4 k-points, spin-polarised): from 2.1 min (111 atoms, 12 steps) to 8.2 min (111 atoms, 13 steps) on 16 vCPUs, summing to 2.0 h.", "r²SCAN+U single point, 8 runs (spin-polarised): from 20 s (56 atoms, 8 k-points) to 3.7 min (111 atoms, 12 k-points) on 16 vCPUs, summing to 17 min.", "r²SCAN+U relaxation in a fixed cell (111 atoms, 4 k-points, spin-polarised, 14 steps): 19 min on 16 vCPUs (AMD EPYC).", "r²SCAN+U single point, 2 runs (111 atoms, 12 k-points, spin-polarised): 10 min each on 16 vCPUs (AMD EPYC).", "Together these used 50 vCPU-hours.", "Its runs, timed or not, include those on the perfect crystal, but not any shared ones behind its element's energy."]}}